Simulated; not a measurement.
{"formula": "La2Pt7", "space_group": "R-3m", "property": "electric field gradients and quadrupole couplings", "method": {"name": "r²SCAN", "program": "our DFT code", "known_error": "These runs use's own PAW data, which differ from the ground state's."}, "notes": ["The gradients are for atoms at rest. Vzz is the tensor's principal value of largest size. A coupling is the size of eQVzz/h, for the isotope's tabulated quadrupole moment Q (Stone, IAEA, INDC(NDS)-0833, 2021). A site's number counts its element's sites in the structure's order.", "Spin–orbit coupling is left out, which can move the gradients at and beside Pt. In our tests it moved some heavy elements' by next to nothing, and Bi's in Bi₂Se₃ by over half."], "caution": "Some of these results are doubtful; see the notes after them.", "structure": {"cell": {"a": 5.462, "c": 39.988}, "sites": [["La", "6c", 0, 0, 0.3528], ["La", "6c", 0, 0, 0.45], ["Pt", "3a", 0, 0, 0], ["Pt", "6c", 0, 0, 0.1117], ["Pt", "6c", 0, 0, 0.222], ["Pt", "9d", 0.5, 0, 0.5], ["Pt", "18h", 0.1651, 0.8349, 0.7226]], "relaxed_in": "r²SCAN", "starting_structure": "a calculated one from the Alexandria database"}, "values": {"sites": {"La1": {"Vzz_1e21_V_per_m2": 2.38, "asymmetry": 0.0, "isotope": "139La", "quadrupole_coupling_size_MHz": 11.8, "highest_NQR_line_MHz": 2.54}, "La2": {"Vzz_1e21_V_per_m2": 17.2, "asymmetry": 0.0, "isotope": "139La", "quadrupole_coupling_size_MHz": 85.8, "highest_NQR_line_MHz": 18.4}, "Pt1": {"Vzz_1e21_V_per_m2": -26.8, "asymmetry": 0.0, "Vzz_axis": "along c"}, "Pt2": {"Vzz_1e21_V_per_m2": -14.5, "asymmetry": 0.0, "Vzz_axis": "along c"}, "Pt3": {"Vzz_1e21_V_per_m2": -16.4, "asymmetry": 0.0, "Vzz_axis": "along c"}, "Pt4": {"Vzz_1e21_V_per_m2": -19.2, "asymmetry": 0.64, "Vzz_axis": "at right angles to c"}, "Pt5": {"Vzz_1e21_V_per_m2": -23.1, "asymmetry": 0.85, "Vzz_axis": "at 31° to its shortest bond (to Pt)"}}}, "ground_state": {"method": "r²SCAN", "program": "our DFT code", "energy_above_hull_meV_per_atom": 0, "magnetic_order": "none"}, "notes_on_the_results": {"notes": ["By Löwdin's projections in our DFT code, Pt1's d orbitals hold 8.97 electrons, and dxy + dx²−y² − (dxz + dyz)/2 − dz² is +0.13, with z along the axis of Vzz; Pt4's d orbitals hold 8.95 electrons, and dxy + dx²−y² − (dxz + dyz)/2 − dz² is +0.13, with z along the axis of Vzz; Pt5's d orbitals hold 8.96 electrons, and dxy + dx²−y² − (dxz + dyz)/2 − dz² is +0.11, with z along the axis of Vzz. These counts move charge from anions to cations, so they compare only between sites with like neighbours, and to about 0.03 electron. A positive imbalance makes Vzz more positive, but uneven p orbitals, which aren't counted, often outweigh it.", "The gradient at Pt1, Pt2, Pt3, Pt4 and Pt5 is what is left of large parts that cancel.", "At La1 and La2, a coarser mesh of k-points may change the gradient by up to a quarter, or by 0.04 × 10²¹ V/m² where it is small.", "We haven't compared a gradient at Pt1, Pt2, Pt3, Pt4 and Pt5 with measurement, so the known error doesn't cover it.", "Where the asymmetry is near 1, Vzz's sign and axis say little.", "The remaining notes are on the crystal's structure and ground state.", "An estimate puts this formula's other structure higher. It rests on a stored DFT result in VASP's r²SCAN, shifted by a fit to the scale of our DFT code's r²SCAN. Only the shift depends on a structure that a learned potential relaxed."]}, "run_times": {"this_property": ["Our DFT code, r²SCAN single point with electric field gradients (18 atoms, 722 k-points): 1.8 min on 4 vCPUs (Intel Xeon).", "Our DFT code, r²SCAN single point with electric field gradients on a coarser k-mesh as a check (18 atoms, 338 k-points): 63 s on 4 vCPUs (Intel Xeon).", "Our DFT code, r²SCAN single point (18 atoms, 338 k-points): 30 s on 16 vCPUs (AMD EPYC).", "Together these used 20 vCPU-minutes."]}}